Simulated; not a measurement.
{"formula": "La2Ni3RuAs4", "space_group": "P-4m2", "property": "plasma frequency and Fermi velocity", "method": {"name": "r²SCAN", "program": "The DFT code and BoltzTraP2 26.3.1", "known_error": "In our tests on 28 metals, its plasma frequencies missed the measured ones by 13% in the median and were mostly too high, most of all in the magnets Fe and FeSn, at 1.7 and 2.6 times the measured."}, "notes": ["BoltzTraP2 interpolated the bands from 765 irreducible k-points. The sums over the Fermi surface are at 300 K, without spin–orbit coupling. The plasma frequency is Drude's, unscreened. All electrons are taken to have one mean free path λ, which isn't calculated. Correlations that make electrons heavier are left out.", "These are the figures of the magnetic order that is given, and can change much with that order."], "caution": "The crystal's structure or ground state is in some doubt; see the notes after the results.", "structure": {"cell": {"a": 4.237, "c": 9.676}, "sites": [["La", "2g", 0, 0.5, 0.2547], ["Ni", "1a", 0, 0, 0], ["Ni", "2g", 0, 0.5, 0.6135], ["Ru", "1b", 0.5, 0.5, 0], ["As", "1c", 0.5, 0.5, 0.5], ["As", "1d", 0, 0, 0.5], ["As", "2g", 0, 0.5, 0.8642]], "relaxed_in": "r²SCAN", "starting_structure": "a calculated one from the Alexandria database"}, "values": {"plasma_frequency_eV": 3.0, "rms_fermi_velocity_1e5_m_per_s": 4.49, "resistivity_times_mean_free_path_1e-16_ohm_m2": 27.9, "lowest_plasma_frequency_eV": 2.55, "highest_plasma_frequency_eV": 3.2, "resistivity_times_mean_free_path_along_best_axis_1e-16_ohm_m2": 24.2, "resistivity_times_mean_free_path_along_worst_axis_1e-16_ohm_m2": 40.5, "spin_polarisation_of_current_percent": 13}, "ground_state": {"method": "r²SCAN", "program": "dft", "energy_above_hull_meV_per_atom": 47, "magnetic_order": "ferromagnetic", "kind_of_order_is_decided_in_this_method": false}, "notes_on_the_results": {"notes": ["The plasma frequency is 3.20 eV in the ab plane and 2.55 along c, with a root mean square of 3.00.", "The resistivity times λ is 24.2 × 10⁻¹⁶ Ω m² in the ab plane and 40.5 along c, with a harmonic mean of 27.9.", "The mean plasma frequency is 2.26 eV for the majority spin and 1.98 eV for the minority spin, which add in squares. In these sums the two spins have 0.18 and 0.11 states per eV and atom, with root-mean-square velocities of 4.28 and 4.82 × 10⁵ m/s. With one relaxation time, the current's spin polarisation is 13%, in favour of the majority spin.", "The remaining notes are on the crystal's structure and ground state.", "The magnetic order is undecided, since the lowest states are too close to rank with confidence. DFT often gives a metal weak moments that the real one lacks, so this one's may not be real."]}, "run_times": {"this_property": ["r²SCAN single point with band energies, 8 runs (10 atoms, 576 k-points, spin-polarised): from 28 s (bands at 56 k-points) to 68 s (bands at 320 k-points) on 16 vCPUs (AMD EPYC), summing to 7.3 min.", "BoltzTraP2, band interpolation and Boltzmann transport, 4 runs (10 atoms): from 5 s (11 bands, 56 irreducible k-points) to 10 s (11 bands, 765 irreducible k-points) on 4 vCPUs (AMD EPYC), summing to 28 s.", "Together these used 2.0 vCPU-hours."]}}